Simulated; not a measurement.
{"formula": "RbSr2IrO5", "space_group": "Immm", "property": "magnetic ground state among collinear orders", "method": {"name": "r²SCAN", "program": "The DFT code, and the DFT code for spin–orbit coupling, in r²SCAN's locally collinear form", "known_error": "On insulators without a U in our tests, it told rightly whether a magnet has a net moment or is an antiferromagnet in 124 of 135, missed measured ordered moments by 0.4 μB on average, and gave an order to 9 of 22 that really have none. Its competing phases and elements may have used any of our builds. Put on one zero, their energies agreed within 0.13 meV per atom in nine of ten, but about one magnetic run in fifty ended in another state."}, "notes": ["The moments are spins alone, and a site's is that within a sphere whose radius is about 0.4 of its atom's shortest bond. That holds only a third to three quarters of a 4d or 5d ion's spin.", "A label such as O1 counts that element's sites, in the structure's order.", "The values with spin–orbit coupling rest on a further run, with no atom moved and the spins started along c. All the others leave it out.", "The magnetic orders were compared without spin–orbit coupling, which is strong on Ir, and can change which is lowest."], "caution": "Some of these results are doubtful; see the notes after them.", "values": {"magnetic_order": "antiferromagnetic", "kind_of_order_is_decided_in_this_method": true, "net_moment_μB_per_formula_unit": 0.0, "site_moments_μB": {"Ir": [0.76, -0.76], "O1": [0.26, -0.26, 0.0], "O2": [0.1, -0.1]}, "with_spin_orbit": {"sizes_of_spin_moments_μB": {"Ir": 0.7, "O": {"from": 0.0, "to": 0.23}}}, "without_it_on_the_same_k_points": {"sizes_of_spin_moments_μB": {"Ir": 0.77, "O": {"from": 0.0, "to": 0.26}}}, "list_of_orders": [{"order": "the ground state's order (spins opposed in half of the Ir–Ir pairs at 3.92 Å, all at 6.22 Å and half at 6.77 Å)", "energy_meV_per_magnetic_atom": -6.1}, {"order": "spins opposed in none of the Ir–Ir pairs at 3.92 Å, all at 6.22 Å and half at 6.77 Å", "energy_meV_per_magnetic_atom": -4.8}, {"order": "spins opposed in none of the Ir–Ir pairs at 3.92 Å, half at 6.22 Å and 1/4 at 6.77 Å", "energy_meV_per_magnetic_atom": -1.2}, {"order": "parallel spins", "energy_meV_per_magnetic_atom": 0}, {"order": "spins opposed in all of the Ir–Ir pairs at 3.92 Å, all at 6.22 Å and half at 6.77 Å (0.6 μB on Ir)", "energy_meV_per_magnetic_atom": 63}]}, "structure": {"cell": {"a": 3.915, "b": 6.22, "c": 11.387}, "sites": [["Rb", "2a", 0, 0, 0], ["Sr", "4j", 0.5, 0, 0.2791], ["Ir", "2c", 0.5, 0.5, 0], ["O", "2d", 0.5, 0, 0.5], ["O", "8l", 0, 0.2156, 0.3709]], "relaxed_in": "r²SCAN", "starting_structure": "a calculated one from the Alexandria database"}, "ground_state": {"method": "r²SCAN", "program": "The DFT code, and the DFT code for spin–orbit coupling, in r²SCAN's locally collinear form", "energy_above_hull_meV_per_atom": 13}, "notes_on_the_results": {"notes": ["By their coarse meshes of k-points, the list's energies can be several meV off.", "Spins are opposed in half of the Ir–Ir pairs at 3.91 Å. The pairs that O bridges at over 140° are Ir–O–Ir at 3.91 Å (180°), half opposed.", "This is the lowest state found from eight collinear starts. The list's distances and energies, per Ir, are from rougher runs with fewer k-points, on the structure relaxed from parallel spins. With the two compared states relaxed and with the full k-points, this state lies 9.9 meV per Ir below parallel spins. The list leaves out further states, from +1.9 up. In the list, the states at −4.8, −1.2, 0 and +63 are metals.", "In its magnetic order, a distortion shifts atoms by up to 0.02 Å, which is averaged out in the structure that is given. Before that averaging, Ir has 6 O (1 at 1.94, 1 at 1.98 and 4 at 1.99 Å).", "Without a U, the gap in r²SCAN of a compound with moments on an open d shell can be several times too narrow.", "By the formula's charges, its Ir has four 5d electrons, and in an octahedron spin–orbit coupling usually leaves such an ion with no moment (J = 0). So the real crystal may well have no moments on Ir, and no order of them. In our tests K₂OsBr₆ and Ba₂YIrO₆ kept their moments even with the coupling, though both are really non-magnetic (Warzanowski et al., doi:10.1103/PhysRevB.108.125120, 2023; and Hammerath et al., arXiv:1707.06027, 2017).", "The two runs' gaps are 0.30 eV with the coupling and 0.36 eV without it. The gap with the coupling is given as it stands, so its difference from the ground state's own gap includes the change of PAW data.", "With spin–orbit coupling, Ir's spin density can point many ways within each atom, and r²SCAN has no unique form for that. The run with it takes the locally collinear form, which follows the spin's direction at each point. The gap and Ir's spin can depend strongly on that choice, and on the code. The projected form, which is the DFT code's default and takes only the spin along one axis, tends to give narrower gaps, and the multicollinear form wider ones. None is known to be the most accurate.", "The integral of the spin density's size, whatever its direction, is 1.71 μB per formula unit with the coupling and 1.85 without it."]}}